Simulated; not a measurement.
{"formula": "GaAl3P4", "space_group": "P-43m", "property": "a dopant's or impurity's charge states, levels and formation energy", "of": {"defect": "Ir on Ga's site"}, "series": ["Guests on Ga's site in GaAl3P4 (P-43m)", "Ir on Ga's site in different crystals"], "results": {"r²SCAN": {"method": {"name": "r²SCAN supercell at one k-point, searched from several starting structures in PBEsol, corrected for its size, and set against HSE06's band edges, with the energies of the states that are stable or nearly so from a larger supercell of 96 atoms", "program": "VASP 6.6.1 for the supercells and the alignment of the band edges, and our DFT code for the host's permittivities, gap in HSE06 and competing phases, with our own scripts for the search, the relaxations and the size correction", "known_error": "As it's run here, against 33 measured levels of 4d and 5d metals on a site (21 in Si or Ge), this method was 0.18 eV off on average, or 14% of the gap (35% at worst), and mostly too high, where guessing mid-gap is 26% off. Any that it didn't find in the gap (5) count as at its edge. That passed our mark. The tests of the method as it's run here weren't blind: the calculation, and our rules for which values count, were refined after results on those cases had been seen, though nothing was fitted to them. Formation energies were checked only for 8 interstitial 3d metals in Si, and were 0.43 eV (16%) from measured ones on average, and mostly too low.", "formation_energies": "They are VASP's, all shifted by under 0.01 eV, which is our DFT code's difference from it on single points at a charge of 0, each with its own elements. That is because VASP's PAW files here are lighter."}, "values": {"host_band_gap_in_HSE06_eV": 2.31, "stable_charges": [2, 1, 0, -1], "transition_levels": [{"charges": "+2/+1", "above_valence_band_eV": 0.39, "below_conduction_band_eV": 1.92}, {"charges": "+1/0", "above_valence_band_eV": 1.03, "below_conduction_band_eV": 1.28}, {"charges": "0/-1", "above_valence_band_eV": 1.46, "below_conduction_band_eV": 0.85}], "formation_energy_with_fermi_level_at_valence_band_top_eV": {"+2": 1.76, "+1": 2.15, "0": 3.17, "-1": 4.63, "-2": 7.04, "-3": 10.05}, "formation_energy_with_fermi_level_in_mid_gap_eV": 3.17, "growth_for_these_energies": {"favours_the_defect": "most", "chemical_potentials_from_elements_at_0_K_eV": {"Ir": -1.21, "Ga": -0.42}, "in_equilibrium_with": ["solid GaP from the Materials Project", "solid AlP from the Materials Project", "solid IrP₂ from the Materials Project", "solid IrAl from the Materials Project"]}, "unpaired_electrons": {"+2": 0, "+1": 1, "0": null, "-1": 3}, "capture_of_a_carrier": {"charge_before": 1, "captures": "electron", "zero_phonon_line_eV": 1.28, "relaxation_energy_eV": 0.2, "mean_phonon_energy_meV": 40, "huang_rhys_factor": 5.1, "classical_barrier_to_nonradiative_capture_eV": 1.45, "emission_peak_if_radiative_eV": 1.08, "emission_width_at_300_K_eV": 0.26}}, "bader_charges": {"method": "Bader's partition of r²SCAN's density in our DFT code, on VASP's structures and spins, in units of e. They are usually much smaller than formal charges.", "by_the_cell's_charge": {"+2": {"guest": -0.13, "atom_that_it_replaces": 0.92, "nearest_neighbours": [{"element": "P", "count": 4, "mean_charge": -1.31, "in_the_perfect_crystal": -1.89}]}, "+1": {"guest": -0.12, "atom_that_it_replaces": 0.92, "nearest_neighbours": [{"element": "P", "count": 4, "mean_charge": -1.46, "in_the_perfect_crystal": -1.89}]}, "0": {"guest": -0.13, "atom_that_it_replaces": 0.92, "nearest_neighbours": [{"element": "P", "count": 4, "mean_charge": -1.61, "in_the_perfect_crystal": -1.89}]}, "−1": {"guest": -0.17, "atom_that_it_replaces": 0.92, "nearest_neighbours": [{"element": "P", "count": 4, "mean_charge": -1.74, "in_the_perfect_crystal": -1.89}]}}}, "second_code": {"method": "Our DFT code repeated the stable states in r²SCAN as single points on VASP's structures and spins, with its own PAW files and its own energies of the elements. It then searched each for a lower electronic state, with the spin free and the atoms held. The structures, the band edges, any change in a larger supercell and any hydrogen-like estimate are taken from the first calculation, so those aren't checked.", "levels_above_valence_band": {"(+2/+1)": {"VASP_eV": 0.39, "dft_eV": 0.41, "difference_as_percent_of_the_gap": 0.9}, "(+1/0)": {"VASP_eV": 1.03, "dft_eV": 1.03, "difference_as_percent_of_the_gap": 0.3}, "(0/−1)": {"VASP_eV": 1.46, "dft_eV": 1.46, "difference_as_percent_of_the_gap": 0.1}}, "formation_energy_from_the_elements_in_mid_gap": {"VASP_eV": 2.37, "dft_eV": 2.38, "difference_as_percent": 0.2}, "search_by_charge": {"+2": "It found no state more than 0.05 eV lower.", "+1": "It found no state more than 0.05 eV lower.", "0": "It found no state more than 0.05 eV lower.", "−1": "It found no state more than 0.05 eV lower."}}, "g0w0": {"method": "Our DFT code ran G₀W₀ from r²SCAN, without spin–orbit coupling, on the host's own cell, with a k-mesh of 3×3×3, and on the defect's closed shells, with the supercell's 48 sites and one k-point. A closed shell's quasiparticle gives the level with the atoms held, and our own code corrects that for the cell's size, taking its charge as a point. VASP's energy of the relaxation that follows is added where an electron leaves, and subtracted where one arrives. A level that takes several electrons at once is the mean of its steps. These levels weren't converged in the cell's size or checked against measurements, and a d or f level can depend strongly on the functional from which G₀W₀ starts.", "host's_gap_eV": 2.62, "levels": {"(+2/+1)": {"r²SCAN's_level_as_percent_of_HSE06's_gap": 17, "G₀W₀'s_level_above_its_valence_band_eV": 0.42, "as_percent_of_its_gap": 16, "steps": [{"from_charge": 2, "to_charge": 1, "G₀W₀'s_level_with_the_atoms_held_eV": 0.54, "r²SCAN's_relaxation_energy_eV": 0.21, "change_in_a_larger_supercell_eV": 0.1}]}}}}, "HSE06": {"method": {"name": "HSE06 supercell at one k-point, with the atoms relaxed from where r²SCAN left them after a search in PBEsol, and corrected for its size, with r²SCAN's changes of energy in a larger supercell of 96 atoms", "program": "Our DFT code, after the semilocal runs in VASP 6.6.1, with our own scripts for the search, the relaxations and the size correction", "known_error": "As it's run here, against 33 measured levels of 4d and 5d metals on a site (21 in Si or Ge), this method was 0.12 eV off on average, or 10% of the gap (32% at worst), and mostly too high, where guessing mid-gap is 26% off. Any that it didn't find in the gap (6) count as at its edge. That passed our mark. The tests of the method as it's run here weren't blind: the calculation, and our rules for which values count, were refined after results on those cases had been seen, though nothing was fitted to them."}, "values": {"host_band_gap_eV": 2.31, "stable_charges": [2, 1, 0, -1], "transition_levels": [{"charges": "+2/+1", "above_valence_band_eV": 0.28, "below_conduction_band_eV": 2.03}, {"charges": "+1/0", "above_valence_band_eV": 0.92, "below_conduction_band_eV": 1.38}, {"charges": "0/-1", "above_valence_band_eV": 1.39, "below_conduction_band_eV": 0.92}], "capture_of_a_carrier": {"charge_before": 1, "captures": "electron", "zero_phonon_line_eV": 1.38, "relaxation_energy_eV": 0.22, "mean_phonon_energy_meV": 39, "huang_rhys_factor": 5.7, "classical_barrier_to_nonradiative_capture_eV": 1.49, "emission_peak_if_radiative_eV": 1.16, "emission_width_at_300_K_eV": 0.28}}}, "DD-RSH-CAM": {"method": {"name": "DD-RSH-CAM supercell at one k-point, with the atoms relaxed from where r²SCAN left them after a search in PBEsol, and corrected for its size, with r²SCAN's changes of energy in a larger supercell of 96 atoms", "program": "Our DFT code, after the semilocal runs in VASP 6.6.1, with our own scripts for the search, the relaxations and the size correction", "known_error": "As it's run here, against 31 measured levels of 4d and 5d metals on a site (21 in Si or Ge), this method was 0.17 eV off on average, or 13% of the gap (32% at worst), and mostly too high, where guessing mid-gap is 25% off. Any that it didn't find in the gap (6) count as at its edge. That passed our mark. It gave no value for 2 more. The tests of the method as it's run here weren't blind: the calculation, and our rules for which values count, were refined after results on those cases had been seen, though nothing was fitted to them."}, "values": {"host_band_gap_eV": 2.46, "stable_charges": [2, 1, 0, -1], "transition_levels": [{"charges": "+2/+1", "above_valence_band_eV": 0.38, "below_conduction_band_eV": 2.08}, {"charges": "+1/0", "above_valence_band_eV": 1.02, "below_conduction_band_eV": 1.44}, {"charges": "0/-1", "above_valence_band_eV": 1.45, "below_conduction_band_eV": 1.02}], "capture_of_a_carrier": {"charge_before": 1, "captures": "electron", "zero_phonon_line_eV": 1.44, "relaxation_energy_eV": 0.23, "mean_phonon_energy_meV": 41, "huang_rhys_factor": 5.6, "classical_barrier_to_nonradiative_capture_eV": 1.61, "emission_peak_if_radiative_eV": 1.22, "emission_width_at_300_K_eV": 0.28}}}}, "agreement": "The functionals r²SCAN, HSE06 and DD-RSH-CAM agree that this defect can turn positive (a donor level) or negative (an acceptor level), and that it is stable at a charge of +2, +1, 0 and −1. A level counts here however deep it is, and needn't dope the crystal. Of the levels that can be compared, (+2/+1) differs most: r²SCAN, HSE06 and DD-RSH-CAM put it 17%, 12% and 15% of the way up their gaps, and differ by 5% of the gap. These results aren't independent: the hybrids start from r²SCAN's structures and spins, or from each other's, and try no other charge, and r²SCAN takes HSE06's band edges.", "formation_energy_from_the_elements_in_mid_gap": {"about": "The guest comes from its element at 0 K, and any atom that it replaces returns to its own, so no compound limits their chemical potentials. The Fermi level is in the middle of HSE06's gap, and each method has its own lowest charge there. The elements have r²SCAN's structures and magnetic orders in each method, but for weak moments and moves worth under 0.05 eV, and any change that r²SCAN found in a larger supercell is added in each. Unless it's noted otherwise, the r²SCAN and rev-vdW-DF2 values are VASP's, shifted by our DFT code's difference from it on single points in r²SCAN. The HSE06 value comes from the same code and supercells as its levels, with no dispersion forces. The rev-vdW-DF2 value comes from single points in VASP on r²SCAN's structures and spins, at each charge within 0.5 eV of the lowest in r²SCAN. HSE06's and rev-vdW-DF2's formation energies haven't been checked against measurements. HSE06's value rests on elemental Ir, and a hybrid is poorly suited to a metal with partly filled d bands.", "r²SCAN": {"program": "VASP, shifted towards our DFT code", "charge": 0, "energy_eV": 2.38}, "HSE06": {"program": "our DFT code", "charge": 0, "energy_eV": 2.29, "by_charge_with_fermi_level_at_valence_band_top_eV": {"+2": 1.09, "+1": 1.37, "0": 2.29, "−1": 3.68}}, "rev-vdW-DF2": {"program": "VASP, shifted towards our DFT code", "charge": 0, "energy_eV": 2.41}, "agreement": {"on_the_sign": "they agree", "spread_eV": 0.12, "spread_as_percent_of_the_mean_size": 5}}, "explaining_quantities": {"about": "These are for the first supercell, and the charges that came out stable, except those whose energy is only an estimate. Each functional relaxes from the last one's structure, and stops once it's predicted to gain under 8 meV more (16 in r²SCAN, after its first step), so distances may be a few hundredths of an Å off its own minimum, or still the last one's. One k-point can split bonds that should be equal, by as much as 6% for a soft centre in a narrow gap, and so a splitting of that size doesn't show a real distortion. A guest's move off its site may be false too. Orbitals are Kohn–Sham ones at the supercell's one k-point, which misses the band edges, and count from that functional's own valence-band top with no correction for the cell's charge, so they aren't transition levels. The nearest atoms needn't all be bonded.", "host_band_edges_on_r²SCAN's_structure_with_the_mean_potentials_aligned": {"r²SCAN": {"valence_band_top_eV": 0.0, "conduction_band_bottom_eV": 1.94}, "HSE06": {"valence_band_top_eV": -0.29, "conduction_band_bottom_eV": 2.02}}, "host_static_permittivity_in_r²SCAN_principal_values": [10.0, 10.0, 10.0], "r²SCAN": {"moments_and_shares": "within VASP's atomic spheres", "nearest_atoms_of_the_replaced_atom_Å": {"P": [2.37, 2.37, 2.37, 2.37]}, "by_charge": {"+2": {"nearest_atoms_Å": {"P": [2.28, 2.29, 2.29, 2.3]}, "guest_off_its_site_Å": 0.01, "largest_move_of_a_host_atom_Å": 0.09, "the_cell's_moment_μB": 0, "highest_filled_orbital": {"eV": -0.55, "percent_on_the_guest": 16}, "lowest_empty_orbital": {"eV": 0.55, "percent_on_the_guest": 51}}, "+1": {"nearest_atoms_Å": {"P": [2.3, 2.3, 2.31, 2.31]}, "guest_off_its_site_Å": 0.06, "largest_move_of_a_host_atom_Å": 0.11, "the_cell's_moment_μB": 1, "moment_on_the_guest_μB": 0.37, "highest_filled_orbital": {"eV": 0.37, "percent_on_the_guest": 50}, "lowest_empty_orbital": {"eV": 0.89, "percent_on_the_guest": 53}}, "0": {"is_settled": false, "nearest_atoms_Å": {"P": [2.32, 2.32, 2.33, 2.33]}, "guest_off_its_site_Å": 0.0, "largest_move_of_a_host_atom_Å": 0.1, "the_cell's_moment_μB": 2, "moment_on_the_guest_μB": 0.8, "highest_filled_orbital": {"eV": 0.7, "percent_on_the_guest": 52}, "lowest_empty_orbital": {"eV": 1.14, "percent_on_the_guest": 54}}, "-1": {"nearest_atoms_Å": {"P": [2.34, 2.34, 2.34, 2.34]}, "guest_off_its_site_Å": 0.0, "largest_move_of_a_host_atom_Å": 0.03, "the_cell's_moment_μB": 3, "moment_on_the_guest_μB": 1.23, "highest_filled_orbital": {"eV": 0.96, "percent_on_the_guest": 55}, "lowest_empty_orbital": {"eV": 1.69, "percent_on_the_guest": 63}}}}, "HSE06": {"moments_and_shares": "Hirshfeld's and Voronoi's, in our DFT code", "nearest_atoms_of_the_replaced_atom_Å": {"P": [2.37, 2.37, 2.37, 2.37]}, "by_charge": {"+2": {"nearest_atoms_Å": {"P": [2.26, 2.26, 2.27, 2.27]}, "guest_off_its_site_Å": 0.01, "largest_move_of_a_host_atom_Å": 0.11, "the_cell's_moment_μB": 0, "highest_filled_orbital": {"eV": -0.6, "percent_on_the_guest": 5}, "lowest_empty_orbital": {"eV": 0.98, "percent_on_the_guest": 29}}, "+1": {"nearest_atoms_Å": {"P": [2.28, 2.28, 2.29, 2.29]}, "guest_off_its_site_Å": 0.08, "largest_move_of_a_host_atom_Å": 0.14, "the_cell's_moment_μB": 1, "moment_on_the_guest_μB": 0.4, "highest_filled_orbital": {"eV": 0.28, "percent_on_the_guest": 26}, "lowest_empty_orbital": {"eV": 1.32, "percent_on_the_guest": 32}}, "0": {"nearest_atoms_Å": {"P": [2.31, 2.31, 2.31, 2.31]}, "guest_off_its_site_Å": 0.0, "largest_move_of_a_host_atom_Å": 0.11, "the_cell's_moment_μB": 2, "moment_on_the_guest_μB": 0.88, "highest_filled_orbital": {"eV": 0.61, "percent_on_the_guest": 29}, "lowest_empty_orbital": {"eV": 1.62, "percent_on_the_guest": 31}}, "-1": {"nearest_atoms_Å": {"P": [2.33, 2.33, 2.33, 2.33]}, "guest_off_its_site_Å": 0.0, "largest_move_of_a_host_atom_Å": 0.04, "the_cell's_moment_μB": 3, "moment_on_the_guest_μB": 1.39, "highest_filled_orbital": {"eV": 0.89, "percent_on_the_guest": 30}, "lowest_empty_orbital": {"eV": 2.18, "percent_on_the_guest": 35}}}}, "DD-RSH-CAM": {"moments_and_shares": "Hirshfeld's and Voronoi's, in our DFT code", "nearest_atoms_of_the_replaced_atom_Å": {"P": [2.38, 2.38, 2.38, 2.38]}, "by_charge": {"+2": {"nearest_atoms_Å": {"P": [2.26, 2.27, 2.27, 2.28]}, "guest_off_its_site_Å": 0.01, "largest_move_of_a_host_atom_Å": 0.12, "the_cell's_moment_μB": 0, "highest_filled_orbital": {"eV": -0.6, "percent_on_the_guest": 3}, "lowest_empty_orbital": {"eV": 1.21, "percent_on_the_guest": 28}}, "+1": {"nearest_atoms_Å": {"P": [2.28, 2.28, 2.29, 2.3]}, "guest_off_its_site_Å": 0.07, "largest_move_of_a_host_atom_Å": 0.15, "the_cell's_moment_μB": 1, "moment_on_the_guest_μB": 0.42, "highest_filled_orbital": {"eV": 0.25, "percent_on_the_guest": 24}, "lowest_empty_orbital": {"eV": 1.57, "percent_on_the_guest": 30}}, "0": {"nearest_atoms_Å": {"P": [2.3, 2.3, 2.3, 2.31]}, "guest_off_its_site_Å": 0.0, "largest_move_of_a_host_atom_Å": 0.13, "the_cell's_moment_μB": 2, "moment_on_the_guest_μB": 0.93, "highest_filled_orbital": {"eV": 0.57, "percent_on_the_guest": 26}, "lowest_empty_orbital": {"eV": 1.82, "percent_on_the_guest": 30}}, "-1": {"nearest_atoms_Å": {"P": [2.33, 2.33, 2.33, 2.33]}, "guest_off_its_site_Å": 0.0, "largest_move_of_a_host_atom_Å": 0.05, "the_cell's_moment_μB": 3, "moment_on_the_guest_μB": 1.47, "highest_filled_orbital": {"eV": 0.82, "percent_on_the_guest": 28}, "lowest_empty_orbital": {"eV": 2.45, "percent_on_the_guest": 34}}}}}, "structure": {"host": {"relaxed_in": "r²SCAN", "relaxed_by": "our DFT code", "cell": {"a": 5.473}, "sites": [["Ga", "1a", 0, 0, 0], ["Al", "3c", 0, 0.5, 0.5], ["P", "4e", 0.2502, 0.2502, 0.2502]], "starting_structure": "an ordered model of a disordered alloy, made by putting other elements into a structure from the Materials Project or the Crystallography Open Database and relaxing it with the learned potential PET-OMat"}, "defect_in_r²SCAN": {"supercell_vectors_Å": [[-5.473, -5.473, 5.473], [-5.473, 5.473, 5.473], [-5.473, 0.0, -10.945]], "the_16_nearest_atoms_from_the_guest_by_charge_Å": {"+2": [["P", 1.32, 1.31, 1.32], ["P", -1.32, 1.31, -1.33], ["P", 1.33, -1.32, -1.32], ["P", -1.33, -1.33, 1.32], ["Al", 0.07, -2.75, 2.74], ["Al", -2.74, -2.75, -0.06], ["Al", -0.06, -2.75, -2.75], ["Al", -2.75, 0.05, 2.75], ["Al", 2.75, -2.74, 0.05], ["Al", -0.04, 2.75, 2.75], ["Al", -2.75, 2.75, 0.04], ["Al", 2.77, -0.06, 2.75], ["Al", -2.75, -0.06, -2.76], ["Al", 0.05, 2.75, -2.77], ["Al", 2.75, 0.05, -2.76], ["Al", 2.77, 2.75, -0.06]], "+1": [["P", 1.33, 1.37, 1.29], ["P", -1.34, 1.37, -1.27], ["P", 1.41, -1.23, -1.36], ["P", -1.41, -1.22, 1.37], ["Al", -0.04, -2.64, -2.71], ["Al", 0.04, -2.64, 2.72], ["Al", -2.76, -2.66, -0.01], ["Al", 2.77, -2.66, 0.02], ["Al", -2.76, 0.03, -2.72], ["Al", 2.76, 0.03, 2.73], ["Al", 0.02, 2.78, -2.72], ["Al", -0.02, 2.78, 2.73], ["Al", 2.76, 2.8, -0.04], ["Al", -2.76, 2.8, 0.05], ["Al", 2.79, 0.1, -2.77], ["Al", -2.79, 0.1, 2.78]], "0, not settled": [["P", -1.38, 1.28, -1.37], ["P", 1.37, 1.28, 1.38], ["P", -1.38, -1.27, 1.37], ["P", 1.38, -1.28, -1.38], ["Al", 0.0, -2.69, 2.72], ["Al", 2.73, -2.69, 0.01], ["Al", -2.73, -2.69, -0.01], ["Al", -0.01, -2.69, -2.73], ["Al", 2.73, 2.69, -0.01], ["Al", 0.0, 2.69, -2.73], ["Al", -2.73, 2.69, 0.01], ["Al", 0.0, 2.7, 2.73], ["Al", 2.77, -0.02, 2.77], ["Al", -2.77, -0.02, -2.77], ["Al", -2.78, 0.01, 2.77], ["Al", 2.78, 0.01, -2.78]], "-1": [["P", 1.35, 1.36, 1.35], ["P", 1.35, -1.35, -1.36], ["P", -1.35, 1.36, -1.35], ["P", -1.35, -1.35, 1.36], ["Al", -2.72, 0.02, -2.72], ["Al", -2.72, -2.72, 0.02], ["Al", 2.72, 0.02, 2.72], ["Al", 2.72, -2.72, -0.02], ["Al", -2.72, -0.01, 2.73], ["Al", 2.73, -0.01, -2.73], ["Al", -2.72, 2.73, -0.01], ["Al", 0.01, 2.73, 2.72], ["Al", 0.02, -2.73, -2.73], ["Al", -0.01, 2.73, -2.72], ["Al", 2.72, 2.73, 0.01], ["Al", -0.02, -2.73, 2.73]]}}}, "notes": {"on all the methods": ["Charges from +2 to −4 were calculated, in a supercell of 48 atoms whose images lie 9.5 Å apart. There, at one mean-value k-point, away from Γ, VASP relaxed 46 defect structures with PBEsol, and then, with r²SCAN, the best at each charge that the defect held. A relaxation stops, often at its first step in the second functional, once it is predicted to gain under 4 meV more in the first or 8 meV in the second (16 after its first step), and that gain is counted. One that runs out of steps may have up to 50 meV left. The size correction (after Kumagai and Oba) uses a static permittivity of 10.0. Of the structures in PBEsol, 20 began from random distortions, at charges of +2, +1, 0, −1 and −2. Where PBEsol left other forms near the best there, the lowest few were relaxed in r²SCAN too. That stage found no clearly lower state that is counted.", "An electron that might trap itself beside it wasn't sought.", "Only the nearest neighbours are listed, so longer bonds may be left out.", "Every value leaves out spin–orbit coupling, which in r²SCAN narrows the host's gap by 0.02 eV (1%). It is strong in the 5d shell of Ir, so any level or spin that involves that shell is less sure.", "The host was relaxed with its symmetry kept. On a coarser k-mesh that both codes took, VASP's gap with the supercell's PAW files differs from our DFT code's in HSE06 by +0.003 eV (+0.1%), and in DD-RSH-CAM by +0.009 eV (+0.4%).", "DD-RSH-CAM's share of exact exchange comes from the electronic permittivity in r²SCAN, and wasn't made self-consistent. Fitted to the screening in the random-phase approximation on r²SCAN's bands, its inverse range is 1.24 Å⁻¹.", "The search can still miss a lower structure. In 91 settled defects of a random sample, twelve further random starting structures at each charge that they held lowered the least energy at some Fermi level by over 0.1 eV in 11, in r²SCAN's first supercell. The median of those falls was 0.4 eV (17% of the gap), and the largest 1.9 eV. Counting unstable charges too, 27 of 424 states fell by over 0.1 eV. This record's values include no such further random structures.", "To scale any error here, 0.1 eV is 4.3% of this crystal's gap in HSE06. The tests and other runs of ours that the methods' notes cite mostly used earlier builds of the programs."], "on r²SCAN": ["Aligned by the mean electrostatic potential, HSE06's valence-band top lies 0.29 eV below r²SCAN's, and its conduction-band bottom 0.08 eV above r²SCAN's, whose gap is 1.94 eV with the supercell's settings. Unless it is said below, a deep level stays put while those edges move, so its depth changes by that edge's shift.", "With r²SCAN, VASP also relaxed the states that are stable or nearly so in a larger supercell, of 96 atoms whose images lie 13.4 Å apart, and corrected them likewise. That changed their energies by −0.26 eV at +2, −0.16 eV at +1, −0.07 eV at 0, −0.08 eV at −1 and −0.02 eV at −2. The results include those changes, while the structures and the relaxation that follows a capture are the first cell's. Any other charge takes the change of the nearest one that was repeated. Counting from the valence-band top, the first cell alone gave (+2/+1) at 0.29 eV; (+1/0) at 0.93 eV; (0/−1) at 1.47 eV. A still larger cell might move (+2/+1) by up to as much again, either way.", "At a charge of 0, with two unpaired electrons and 67% of the atoms' spin on one Ir, it has 4 P at 2.33 Å, where Ga had 4 P at 2.37 Å. At a charge of −1, with three unpaired electrons and 70% of the atoms' spin on one Ir, it has 4 P at 2.34 Å, where Ga had 4 P at 2.37 Å. At a charge of +1, with one unpaired electron and 62% of the atoms' spin on one Ir, it has 4 P at 2.31 Å, where Ga had 4 P at 2.37 Å. At a charge of +2, it has 4 P at 2.29 Å, where Ga had 4 P at 2.37 Å.", "These energies put the crystal 3 meV per atom above its competing phases of other formulas, which is within the functional's error, so it is taken as level with them, which narrows the chemical potentials' range or fixes them.", "At a charge of +1 the defect can capture an electron from the conduction-band bottom, which frees 1.28 eV. The atoms then move, by 1.7 amu^½ Å in mass-weighted distance, and give 0.20 eV to phonons, so the emission peaks at 1.08 eV. Of that relaxation, 0.05 eV is the correction for the cell's size, mostly for the ions' polarisation beyond it. The motion and its forces are only those within the cell. By the forces that set off that motion, the phonons' mean energy is 40 meV, and so the Huang–Rhys factor is 5.1. That makes the band 0.21 eV wide at half its height in the cold, and 0.26 eV at 300 K. The two states' parabolas cross 1.5 eV up, which is the classical barrier to capture without light. Any error in HSE06's gap passes into these energies. Stiff modes rule the phonons' mean energy, so the Huang–Rhys factor is a lower bound. This isn't the light of a transition within Ir's own d or f shells, which wasn't calculated. In our tests of an earlier version of this method in GaN, emission peaks were 0.15 to 0.9 eV too low, or 4 to 26% of its gap.", "Where Ir has a partly filled d or f shell, its levels are less sure, since r²SCAN misplaces such a shell. The spin isn't settled, since in the first supercell, with no unpaired electrons the charge of 0 lies only about 0.05 eV higher than with two.", "With the Fermi level at the valence-band top, the formation energy is 13.47 eV at a charge of −4. By these runs that charge is never stable, and in a larger cell the defect may not keep it.", "The size correction reaches 1.6 eV in the first supercell, so the energy at a charge of −3 is less sure.", "The chemical potentials rest on energies at 0 K in r²SCAN, by our DFT code, of the elements, the host and any competing phases, each relaxed within its symmetry and searched for lower magnetic states in small cells. Those phases were picked from lists of known and predicted crystals by earlier calculations and learned potentials' estimates, so one may have been missed. Unmeasured cells that seem to be only the host with a little of the guest weren't counted."], "on HSE06": ["Our DFT code then relaxed the perfect cell and ten of the defect's structures in HSE06, on the same lattice. The perfect cell's atoms hardly moved. The valence-band top and the gap of 2.31 eV are HSE06's by our DFT code for the crystal's own cell, whose atoms were relaxed likewise, but on a k-mesh and with its symmetry kept. That hardly changed the gap.", "At each structure's end our DFT code searched for a lower electronic state, with the net spin free. The atoms were held in that search, so it can miss a state that is lower only once they have moved. For the states that count it found none more than 0.03 eV lower.", "With r²SCAN, VASP also relaxed the states that are stable or nearly so in a larger supercell, of 96 atoms whose images lie 13.4 Å apart, and corrected them likewise. That changed their energies by −0.26 eV at +2, −0.16 eV at +1, −0.07 eV at 0, −0.08 eV at −1 and −0.02 eV at −2. HSE06 wasn't run in that cell, and its energies at those charges are given the same changes. A still larger cell might move a level by up to as much again, either way. Any other charge takes the change of the nearest one that was repeated.", "As the Fermi level rises through the gap, the defect's charge goes from +2 to +1, then 0, then −1. (+2/+1) lies 0.28 eV above the valence-band top and 2.03 eV below the conduction-band bottom. (+1/0) lies 0.92 eV above the valence-band top and 1.38 eV below the conduction-band bottom. (0/−1) lies 1.39 eV above the valence-band top and 0.92 eV below the conduction-band bottom.", "Counting from the valence-band top, the study from r²SCAN's energies, in the same gap, has (+2/+1) at 0.39 eV; (+1/0) at 1.03 eV; (0/−1) at 1.46 eV.", "At a charge of 0, with two unpaired electrons and 44% of the atoms' spin on one Ir, it has 4 P at 2.31 Å, where Ga had 4 P at 2.37 Å. At a charge of +1, with one unpaired electron and 40% of the atoms' spin on one Ir, it has 4 P at 2.29 Å, where Ga had 4 P at 2.37 Å. At a charge of −1, with three unpaired electrons and 46% of the atoms' spin on one Ir, it has 4 P at 2.33 Å, where Ga had 4 P at 2.37 Å. At a charge of +2, it has 4 P at 2.27 Å, where Ga had 4 P at 2.37 Å.", "The defect's own relaxation in HSE06 gained 0.01 eV at +2, 0.01 eV at +1, 0.01 eV at 0, 0.00 eV at −1, 0.01 eV at −2, 0.01 eV at −3 and 0.01 eV at −4.", "At a charge of +1 the defect can capture an electron from the conduction-band bottom, which frees 1.38 eV. The atoms then move, by 1.9 amu^½ Å in mass-weighted distance, and give 0.22 eV to phonons, so the emission peaks at 1.16 eV. Of that relaxation, 0.05 eV is the correction for the cell's size, mostly for the ions' polarisation beyond it. The motion and its forces are only those within the cell. By the forces that set off that motion, the phonons' mean energy is 39 meV, and so the Huang–Rhys factor is 5.7. That makes the band 0.22 eV wide at half its height in the cold, and 0.28 eV at 300 K. The two states' parabolas cross 1.5 eV up, which is the classical barrier to capture without light. Any error in HSE06's gap passes into these energies. Stiff modes rule the phonons' mean energy, so the Huang–Rhys factor is a lower bound. This isn't the light of a transition within Ir's own d or f shells, which wasn't calculated. This hybrid's light, as it's calculated here, wasn't checked against measurement.", "Where Ir has a partly filled d or f shell, its levels are less sure, since its starting structures and spins come from semilocal functionals, and a hybrid too can misplace such a shell. That near the valence-band top, and at so high a charge, (+2/+1) may not lie in the gap at all, given the error of the correction for the cell's size."], "on DD-RSH-CAM": ["Our DFT code then relaxed the perfect cell and ten of the defect's structures in DD-RSH-CAM, on the same lattice. The perfect cell's atoms moved by up to 0.01 Å, which gained 0.01 eV, and the defect's structures were given the same moves beforehand. The valence-band top and the gap of 2.46 eV are DD-RSH-CAM's by our DFT code for the crystal's own cell, whose atoms were relaxed likewise, but on a k-mesh and with its symmetry kept. That widened the gap by 0.01 eV. DD-RSH-CAM's share of exact exchange falls from 100% at short range to 13% at long range, which is the inverse of the crystal's electronic permittivity, and is half way between at 0.4 Å.", "At each structure's end our DFT code searched for a lower electronic state, with the net spin free. The atoms were held in that search, so it can miss a state that is lower only once they have moved. For the states that count it found none more than 0.03 eV lower.", "With r²SCAN, VASP also relaxed the states that are stable or nearly so in a larger supercell, of 96 atoms whose images lie 13.4 Å apart, and corrected them likewise. That changed their energies by −0.26 eV at +2, −0.16 eV at +1, −0.07 eV at 0, −0.08 eV at −1 and −0.02 eV at −2. DD-RSH-CAM wasn't run in that cell, and its energies at those charges are given the same changes. A still larger cell might move a level by up to as much again, either way. Any other charge takes the change of the nearest one that was repeated.", "As the Fermi level rises through the gap, the defect's charge goes from +2 to +1, then 0, then −1. (+2/+1) lies 0.38 eV above the valence-band top and 2.08 eV below the conduction-band bottom. (+1/0) lies 1.02 eV above the valence-band top and 1.44 eV below the conduction-band bottom. (0/−1) lies 1.45 eV above the valence-band top and 1.02 eV below the conduction-band bottom.", "Counting from the valence-band top, the study from r²SCAN's energies, in HSE06's gap of 2.3 eV, has (+2/+1) at 0.39 eV; (+1/0) at 1.03 eV; (0/−1) at 1.46 eV. That puts (+2/+1) 1.92 eV, (+1/0) 1.28 eV and (0/−1) 0.85 eV below HSE06's conduction-band bottom.", "At a charge of 0, with two unpaired electrons and 46% of the atoms' spin on one Ir, it has 4 P at 2.30 Å, where Ga had 4 P at 2.38 Å. At a charge of +1, with one unpaired electron and 42% of the atoms' spin on one Ir, it has 4 P at 2.29 Å, where Ga had 4 P at 2.38 Å. At a charge of −1, with three unpaired electrons and 49% of the atoms' spin on one Ir, it has 4 P at 2.33 Å, where Ga had 4 P at 2.38 Å. At a charge of +2, it has 4 P at 2.27 Å, where Ga had 4 P at 2.38 Å.", "The defect's own relaxation in DD-RSH-CAM gained 0.03 eV at +2, 0.03 eV at +1, 0.02 eV at 0, 0.01 eV at −1, 0.01 eV at −2, 0.02 eV at −3 and 0.04 eV at −4.", "At a charge of +1 the defect can capture an electron from the conduction-band bottom, which frees 1.44 eV. The atoms then move, by 1.9 amu^½ Å in mass-weighted distance, and give 0.23 eV to phonons, so the emission peaks at 1.22 eV. Of that relaxation, 0.05 eV is the correction for the cell's size, mostly for the ions' polarisation beyond it. The motion and its forces are only those within the cell. By the forces that set off that motion, the phonons' mean energy is 41 meV, and so the Huang–Rhys factor is 5.6. That makes the band 0.23 eV wide at half its height in the cold, and 0.28 eV at 300 K. The two states' parabolas cross 1.6 eV up, which is the classical barrier to capture without light. Any error in DD-RSH-CAM's gap passes into these energies. Stiff modes rule the phonons' mean energy, so the Huang–Rhys factor is a lower bound. This isn't the light of a transition within Ir's own d or f shells, which wasn't calculated. This hybrid's light, as it's calculated here, wasn't checked against measurement.", "Where Ir has a partly filled d or f shell, its levels are less sure, since its starting structures and spins come from semilocal functionals, and a hybrid too can misplace such a shell."]}, "run_times": ["HSE06 single point, with a search for lower states, in our DFT code, 2 runs (48 atoms): 214 to 408 s each on 8 vCPUs (Intel Xeon).", "HSE06 relaxation, with a search for lower states, in our DFT code, 11 runs (48 atoms): 49 to 504 s each on 8 vCPUs (AMD EPYC, Intel Xeon).", "HSE06 band edges of the host in our DFT code, 2 runs (8 atoms): 7 to 10 s each on 16 vCPUs (AMD EPYC, Intel Xeon).", "HSE06 relaxation of the host's own cell in our DFT code (8 atoms): 13 s on 8 vCPUs (AMD EPYC).", "DD-RSH-CAM single point, with a search for lower states, in our DFT code, 2 runs (48 atoms): 113 to 331 s each on 8 vCPUs (AMD EPYC, Intel Xeon).", "DD-RSH-CAM relaxation, with a search for lower states, in our DFT code, 11 runs (48 atoms): 48 to 902 s each on 8 vCPUs (AMD EPYC, Intel Xeon).", "DD-RSH-CAM band edges of the host in our DFT code, 2 runs (8 atoms): 14 to 15 s each on 16 vCPUs (Intel Xeon).", "DD-RSH-CAM relaxation of the host's own cell in our DFT code (8 atoms): 17 s on 8 vCPUs (AMD EPYC).", "HSE06 single point of a reference in our DFT code, 2 runs (1 to 4 atoms): 16 to 31 s each on 8 vCPUs (AMD EPYC).", "r²SCAN single point, with a search for lower states, in our DFT code, 5 runs (48 atoms): 42 to 125 s each on 8 vCPUs (AMD EPYC, Intel Xeon).", "r²SCAN single point of a reference in our DFT code, 2 runs (1 to 4 atoms): 5 s each on 8 vCPUs (AMD EPYC).", "G₀W₀ of the host in our DFT code (8 atoms): 9 s on 16 vCPUs (AMD EPYC).", "G₀W₀ of a doped supercell in our DFT code (48 atoms): 39 s on 16 vCPUs (AMD EPYC)."]}